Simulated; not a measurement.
{"fragment": "RuF2", "formula": "RuF2", "face": "CsCl-type RuSi(110)", "about": "Part of a network of reactions for the thermal atomic layer deposition of RuSi on itself. The slab was cut from the crystal at rev-vdW-DF2's lattice (a = 2.931 Å), and is 6.3 Å thick, with its lowest 50% of atoms held and Ru and Si outermost. In rev-vdW-DF2 it had the lowest surface energy of 8 endings of 5 low-index faces that aren't polar, each in its smallest cell, at chemical potentials midway between those of the film's equilibria with its two neighbouring solids. In rev-vdW-DF2's tests of this slab with Cl, CO and an adatom, a finer k-mesh than the energies' moved an energy of adsorption by up to 0.03 eV (1.5%), a wider cell (where the site was the same) by 0.02 eV (1.1%), and more held layers by 0.04 eV (2.2%), where the percentages are of those energies' mean size. The film is taken to be this form of the crystal, though it may grow in another, or be amorphous.", "method": "Plane-wave PAW DFT. rev-vdW-DF2 made the structures and vibrations, from starts that learned potentials proposed, and r²SCAN+rVV10, optB88-vdW and RPBE are single points on those structures. optB88-vdW is close kin to rev-vdW-DF2, so their agreement shows little, and RPBE has no dispersion, so it binds large fragments too weakly. A star marks what is adsorbed. Each fragment is alone in its cell on a clean face, where a film that grows is crowded and rough. Energies are electronic, with no zero-point energy unless they say so. The slab is Ru32Si32, with its lowest 32 atoms held, in a cell of 0.97 nm² by 22.5 Å, with a dipole correction. Its k-mesh is 2×2 shifted for structures and 3×3 for energies, which are extrapolated from a Gaussian smearing of 0.2 eV. Each energy had a search for lower electronic states. rev-vdW-DF2's also tested for a magnet, and the other methods have spin only where it found one. Free molecules and solids were relaxed in rev-vdW-DF2 too, in cells and meshes of their own, and each method has one cutoff for them and the slab. Atoms count as bonded within 1.22 times the sum of their covalent radii plus 0.1 Å, and hollows of different stacking aren't told apart. Wavenumbers are with the slab held still, so by the reduced mass the stretch of a bond to one of its atoms is too low, by up to about half where that atom is much the lighter.", "search": "The learned potential PET-MAD relaxed 112 starts, which were made by docking it at random sites. It then tried 64 changes to the lowest. Another learned potential relaxed 144 more starts. DFT relaxed 2 of the proposed structures.", "known_errors": ["Against 9 binding energies of H, O and small molecules on Ru, Rh and Ir, derived from measurements, the mean absolute error was 0.33 eV (29% of the mean size) in rev-vdW-DF2, 0.49 (43%) in r²SCAN+rVV10, 0.33 (29%) in optB88-vdW and 0.29 (25%) in RPBE. In rev-vdW-DF2, all of them were too strong. RPBE's error is mostly that of NH₃ and two alkanes, which it binds too weakly or not at all. In rev-vdW-DF2, 7 differences between them of over 0.2 eV (0.61 on average) were 25% off, and 100% had the right sign. So rev-vdW-DF2 missed our pass mark (0.2 eV and 25%, with differences under 50% off and 85% right in sign). Trends between faces are barely tested. No measured case had a halogen, a precursor or a large ligand, or was on Mo or a compound.", "In all 26 whole reactions that were checked against tabulated enthalpies (of metal halides, carbonyls and RuO₄), all four methods put the way from the gaseous precursor to the film too far uphill, by a mean 1.6 to 1.9 eV a molecule (47% to 57% of the mean size). Their spread doesn't show this error, and how it's shared among the steps is unknown.", "A random 75 early fragments were searched again, about three times as hard and from another seed. In rev-vdW-DF2 that found a state over 0.1 eV lower (3% of a mean formation energy) in 6 of them, by at most 0.8 eV. The larger ones among them had had about 50 to 65 starts on PET-MAD, where later ones have 112."], "first_starts_that_became_something_else_on_PET-MAD": {"RuF* + F*": 40}, "formation_energy_eV": {"reaction": "Ru(solid) + 2 HF(g) → RuF2* + H2(g)", "rev-vdW-DF2": 0.86, "r²SCAN+rVV10": 0.57, "optB88-vdW": 0.62, "RPBE": 1.26, "range": "0.69 eV, 83% of their mean size (0.29 eV without RPBE)", "signs": "agree"}, "in_rev-vdW-DF2": {"bonded": "Ru to 2 Ru and 2 Si; F to 1 Ru (×2)", "bonds_to_the_slab_Å": {"Ru1–Si(s)": [2.3, 2.3], "Ru1–Ru(s)": [2.78, 2.78], "F2–Ru(s)": [2.2], "F3–Ru(s)": [2.2]}, "own_bonds_Å": {"Ru1–F2": 1.99, "Ru1–F3": 1.99}, "bader_charge_e": -1.25, "bader_charges_e": {"Ru1": 0.0, "F2": -0.62, "F3": -0.62}, "work_function_eV": {"clean": 5.14, "with_it": 5.29}, "d_band_centre_of_the_bonded_atoms_when_clean_eV": -1.33, "largest_move_of_a_slab_atom_Å": 0.18, "wavenumbers_cm-1": "98 102 127 169 189 220 251 450 495", "poses_and_their_eV_above_it_on_the_structures_mesh": [["Ru to 2 Ru and 2 Si; F to 1 Ru (×2)", 0.0], ["Ru to 2 Ru and 2 Si; F to 1 Ru", 0.1]], "structure_Å": "Ru1 0.00 0.00 1.65; F2 -1.58 1.12 2.10; F3 1.58 -1.12 2.10; Si(s) 0.95 1.34 0.04; Si(s) -0.95 -1.34 0.04; Ru(s) 1.78 -1.26 -0.09; Ru(s) -1.78 1.26 -0.09"}, "run_times": ["a search for a fragment's poses with the learned potential PET-MAD (67 atoms): 267 s on 16 vCPUs (AMD EPYC).", "relaxations with a learned potential, and not DFT (67 atoms): 15 s on one shared H100.", "rev-vdW-DF2 relaxation of a slab, 3 runs (64 to 67 atoms): 22 to 434 s each on 16 vCPUs (AMD EPYC, Intel Xeon).", "rev-vdW-DF2 single point on a slab, with a search for lower electronic states, 4 runs (64 to 67 atoms): 13 to 319 s each on 16 vCPUs (AMD EPYC).", "r²SCAN+rVV10 single point on a slab, with a search for lower electronic states, 2 runs (64 to 67 atoms): 57 to 206 s each on 16 vCPUs (AMD EPYC, Intel Xeon).", "optB88-vdW single point on a slab, with a search for lower electronic states, 2 runs (64 to 67 atoms): 25 to 56 s each on 16 vCPUs (AMD EPYC, Intel Xeon).", "RPBE single point on a slab, with a search for lower electronic states, 2 runs (64 to 67 atoms): 15 to 16 s each on 16 vCPUs (AMD EPYC).", "rev-vdW-DF2 force constants of an adsorbate by finite differences in the DFT code (67 atoms): 147 s on 16 vCPUs (AMD EPYC)."]}